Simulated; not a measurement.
{"formula": "Ti5In", "space_group": "Cmmm", "property": "electric field gradients and quadrupole couplings", "method": {"name": "r²SCAN", "program": "dft", "known_error": "In our tests on 74 crystals, none a known magnet or with a U, 83 quadrupole couplings lay typically 10% from the measured ones, but small ones can be far off, and in four salts with nearly degenerate d orbitals Fe's Mössbauer splittings were mostly 1.6 to 3 times too large."}, "notes": ["The gradients are for atoms at rest. Vzz is the tensor's principal value of largest size. A coupling is the size of eQVzz/h, for the isotope's tabulated quadrupole moment Q (Stone, IAEA, INDC(NDS)-0833, 2021). A site's number counts its element's sites in the structure's order.", "Spin–orbit coupling is left out, which can move the gradients at and beside In. In our tests it moved some heavy elements' by next to nothing, and Bi's in Bi₂Se₃ by over half.", "The gradients are those of the magnetic state, whose order, uneven filling of the orbitals or slight distortion can give a site a gradient or an asymmetry that the structure's symmetry forbids. Where it makes a site's atoms differ, the largest is given. An NQR line leaves out the hyperfine field of that order, which would split it.", "The remaining notes are on the crystal's structure and ground state.", "r²SCAN can give a metal moments that are too large, or that the real one lacks, and can choose the wrong order."], "caution": "Some of these results are doubtful; see the notes after them.", "structure": {"cell": {"a": 4.115, "b": 12.715, "c": 4.132}, "sites": [["Ti", "2a", 0, 0, 0], ["Ti", "4i", 0, 0.3266, 0], ["Ti", "4j", 0, 0.1729, 0.5], ["In", "2c", 0.5, 0, 0.5]], "relaxed_in": "r²SCAN", "starting_structure": "a calculated one from the Alexandria database"}, "values": {"sites": {"Ti1": {"Vzz_1e21_V_per_m2": -3.25, "asymmetry": 0.07, "isotope": "49Ti", "quadrupole_coupling_size_MHz": 19.4, "highest_NQR_line_MHz": 4.16}, "Ti2": {"Vzz_1e21_V_per_m2": -1.05, "asymmetry": 0.1, "isotope": "49Ti", "quadrupole_coupling_size_MHz": 6.27, "highest_NQR_line_MHz": 1.34}, "Ti3": {"Vzz_1e21_V_per_m2": 0.72, "asymmetry": 0.85, "isotope": "49Ti", "quadrupole_coupling_size_MHz": 4.32, "highest_NQR_line_MHz": 0.853}, "In": {"Vzz_1e21_V_per_m2": 4.34, "asymmetry": 0.14, "Vzz_axis": "along b", "isotope": "115In", "quadrupole_coupling_size_MHz": 81.0, "highest_NQR_line_MHz": 13.5}}}, "ground_state": {"method": "r²SCAN", "program": "dft", "energy_above_hull_meV_per_atom": 5, "magnetic_order": "antiferromagnetic"}, "notes_on_the_results": {"notes": ["By Löwdin's projections, In's p orbital along the axis of Vzz holds 1.00 electrons, and the two across it 1.01 each on average. These counts move charge from anions to cations, so they compare only between sites with like neighbours, and to about 0.03 electron. In our tests an imbalance of under 0.2 electron followed the gradient poorly.", "At Ti1, Ti2 and Ti3, a coarser mesh of k-points may change the gradient by up to a quarter, or by 0.04 × 10²¹ V/m² where it is small.", "Where the asymmetry is near 1, Vzz's sign and axis say little."]}, "run_times": {"this_property": ["r²SCAN single point with electric field gradients, 2 runs (12 atoms, spin-polarised): 35 s (400 k-points) and 71 s (864 k-points) on 16 vCPUs (AMD EPYC).", "r²SCAN single point (12 atoms, 400 k-points, spin-polarised): 66 s on 16 vCPUs (AMD EPYC).", "Together these used 46 vCPU-minutes."]}}